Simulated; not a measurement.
{"formula": "In2O3", "space_group": "Ia-3", "property": "point defect", "of": {"defect": "Co on In's site", "site": ["In", "8a", 0, 0, 0]}, "method": {"name": "HSE06 supercell at one k-point, with the atoms relaxed from where r²SCAN left them after a search in PBEsol, and corrected for its size, with r²SCAN's changes of energy in a larger supercell of 160 atoms", "program": "VASP 6.6.1, with our DFT code for the band gap and the permittivities, and pydefect 0.10.1 for the correction", "known_error": "Twelve levels of V to Ni in five semiconductors, none an oxide or halide, lay 0.2 eV too near the valence band on average and up to 0.75; those tests had no larger supercell and no relaxation in the hybrid. This method failed a later check on 3d metals on a host atom's site, though it would have passed without the cases in Ge. It missed 10 of 29 measured levels, and we allowed at most a fifth. With each missed one put at a band edge, it was off by 22% of the gap on average, and a guess of mid-gap by 22%. That leaves out 16 more, which it hadn't settled or hadn't been run for. Of the 14 in hosts other than Ge it missed 1, and was off by 9%, against that guess's 22%."}, "notes": ["An electron that might trap itself beside it wasn't sought. Only the nearest neighbours are listed, so longer bonds may be left out. An element's sites are numbered in the order in which the structure lists them.", "The remaining notes are on the crystal's structure and ground state.", "The gap of an oxide of Zn, Cd, In or tetravalent Sn in r²SCAN is often half the real one."], "caution": "Some of these results are doubtful; see the notes after them.", "values": {"host_band_gap_eV": 2.6, "stable_charges": [1, 0, -1], "further_charges_may_be_stable": true, "transition_levels": [{"charges": "+1/0", "above_valence_band_eV": 1.04, "below_conduction_band_eV": 1.56}, {"charges": "0/-1", "above_valence_band_eV": 1.86, "below_conduction_band_eV": 0.73}], "capture_of_a_carrier": {"charge_before": 1, "captures": "electron", "zero_phonon_line_eV": 1.56, "relaxation_energy_eV": 0.58, "mean_phonon_energy_meV": 66, "huang_rhys_factor": 8.7, "classical_barrier_to_nonradiative_capture_eV": 0.42, "emission_peak_if_radiative_eV": 0.98, "emission_width_at_300_K_eV": 0.5}}, "structure": {"cell": {"a": 10.158}, "sites": [["In", "8a", 0, 0, 0], ["In", "24d", 0.2839, 0, 0.25], ["O", "48e", 0.0954, 0.1402, 0.6321]], "relaxed_in": "r²SCAN", "starting_structure": "a measured one from the Crystallography Open Database"}, "ground_state": {"method": "r²SCAN", "program": "our DFT code", "energy_above_hull_meV_per_atom": 0, "magnetic_order": "none"}, "notes_on_the_results": {"notes": ["Charges from +4 to −2 were calculated, in a supercell of 80 atoms whose images lie 10.2 Å apart. There, at one mean-value k-point, away from Γ, VASP relaxed 91 defect structures with PBEsol, and then, with r²SCAN, the best at each charge that the defect held. A relaxation stops, often at its first step in the second functional, once it is predicted to gain under 4 meV more in the first or 8 meV in the second, and that gain is counted. One that runs out of steps may have up to 50 meV left. The size correction (after Kumagai and Oba) uses a static permittivity of 10.5. Each of two sites of In had its own search through the charges. The numbers here are for the site In1, on which the defect costs least in r²SCAN, to within 0.1 eV, in mid-gap.", "VASP then relaxed the perfect cell and seven of the defect's structures in HSE06, on the same lattice. The perfect cell's atoms hardly moved. The valence-band top is the perfect cell's highest level, moved by r²SCAN's step from its k-point to the true top, and the gap of 2.6 eV is HSE06's by our DFT code.", "With r²SCAN, VASP also relaxed the states that are stable or nearly so in a larger supercell, of 160 atoms whose images lie 14.4 Å apart, and corrected them likewise. That changed their energies by −0.12 eV at +2, −0.09 eV at +1, 0.00 eV at 0 and 0.00 eV at −1. HSE06 wasn't run in that cell, and its energies at those charges are given the same changes.", "As the Fermi level rises through the gap, the defect's charge goes from +1 to 0, then −1. (+1/0) lies 1.04 eV above the valence-band top and 1.56 eV below the conduction-band bottom. (0/−1) lies 1.86 eV above the valence-band top and 0.73 eV below the conduction-band bottom.", "Counting from the valence-band top, the study from r²SCAN's energies, in the same gap, has (+2/+1) at 0.39 eV; (+1/0) at 1.48 eV.", "At a charge of 0, it has 6 O at 1.98 Å, where In had 6 O at 2.18 Å. At a charge of −1, with three unpaired electrons and 93% of the atoms' spin on one Co, it has 6 O at 2.16 Å, where In had 6 O at 2.18 Å. At a charge of +1, with one unpaired electron and 78% of the atoms' spin on one Co, it has 6 O at 1.94 Å, where In had 6 O at 2.18 Å.", "At a charge of +4 the run of a structure that isn't among the stable ones in r²SCAN didn't finish soundly, and is left out.", "The defect's own relaxation in HSE06 gained 0.24 eV at +4, 0.03 eV at +2, 0.02 eV at +1, 0.02 eV at 0 and 0.02 eV at −1.", "At a charge of +1 the defect can capture an electron from the conduction-band bottom, which frees 1.56 eV. The atoms then move, by 1.1 amu^½ Å in mass-weighted distance, and give 0.58 eV to phonons, so the emission peaks at 0.98 eV. Of that relaxation, 0.26 eV is the correction for the cell's size, mostly for the ions' polarisation beyond it. The motion and its forces are only those within the cell. By the forces that set off that motion, the phonons' mean energy is 66 meV, and so the Huang–Rhys factor is 8.7. That makes the band 0.46 eV wide at half its height in the cold, and 0.50 eV at 300 K. The two states' parabolas cross 0.42 eV up, which is the classical barrier to capture without light. Any error in HSE06's gap passes into these energies. Stiff modes rule the phonons' mean energy, so the Huang–Rhys factor is a lower bound. This isn't the light of a transition within Co's own d or f shells, which wasn't calculated. In our one test, HSE06 put the emission of C in GaN 0.6 eV too low.", "Where Co has a partly filled d or f shell, its levels are less sure, since its starting structures and spins come from semilocal functionals, and a hybrid too can misplace such a shell. At a charge of +4 a state with four unpaired electrons lay lowest in PBEsol, but had some of its charge in a band. So the one that was kept, with no unpaired electrons, may be an excited state, and that charge more stable than it seems.", "The levels on the other site are only for information, and are from r²SCAN's energies in the first supercell, counted from HSE06's valence-band top. On In2 it costs 0.15 eV more in mid-gap, and has (+2/+1) at 0.53 eV; (+1/0) at 1.52 eV; (0/−1) at 2.37 eV.", "HSE06 often makes so wide a gap too narrow, by a few tenths of an eV or, in the widest, by over 2 eV, so levels may lie further from one edge or both than is given, and one just inside the true gap may be missed.", "The functionals r²SCAN and HSE06 agree that this defect can turn positive (a donor level), but not on whether it can also turn negative (an acceptor level): in r²SCAN it is stable at a charge of +2, +1 and 0; in HSE06 at +1, 0 and −1. A level counts here however deep it is, and needn't dope the crystal. Further charges may be stable in each. The defect has no settled list of charges in DD-RSH-CAM. The one level that can be compared is (+1/0): r²SCAN and HSE06 put it 57% and 40% of the way up their gaps, and differ by 17% of the gap. Levels that aren't settled in DD-RSH-CAM are left out of this comparison, and the functionals may differ more on those. These results aren't independent: each hybrid starts from r²SCAN's structures and spins and tries no other charge, and r²SCAN takes HSE06's band edges.", "Across a series of dopants on In's site in this crystal, r²SCAN and HSE06 mostly agree on the trend of the levels that both give as values. Among 13 dopants, 40 pairs of those levels have the same charges and lie at least 5% of the gap apart in some functional, and both put 38 of these pairs in the same order. That leaves out any level that one of them doesn't settle, on which they may agree less. On whether a dopant can turn positive, negative, both or neither anywhere in the gap, they agree for 12 of the 14 whose stable charges both give. DD-RSH-CAM has too few of those levels to be compared."]}, "run_times": {"this_property": ["Our DFT code, r²SCAN single point (40 atoms, 3×3×3 k-mesh): 7 s on 4 vCPUs (AMD EPYC).", "Our DFT code, HSE06 single point with band energies (40 atoms, 3×3×3 k-mesh, bands at 4 k-points): 1.7 min on 32 vCPUs (AMD EPYC).", "Our DFT code, r²SCAN single point with band energies (40 atoms, 32 k-points, bands at 4 k-points): 18 s on 4 vCPUs (AMD EPYC).", "Our DFT code, r²SCAN DFPT Γ-point phonons, permittivity and Born charges with their ground state (40 atoms, 3×3×3 k-mesh, further k-points of its own for the field's response): 2.6 min on 16 vCPUs (AMD EPYC).", "pydefect, finite-size charge corrections, 109 runs: 2 to 4 s each on 4 vCPUs, summing to 4.6 min.", "Its runs, timed or not, include those on the perfect crystal, and the semilocal search for the defect's structures."]}}